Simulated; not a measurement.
{"material": "amorphous Ge₂₄Se₂₉Te₂₇S₂₀", "family": "selector and phase-change alloys", "design": {"base": "Ge", "second": "Te", "second_percent": 27, "third": "S", "third_percent": 20, "fourth": "Se", "fourth_percent": 29}, "nominal_atomic_percent": {"Ge": 24.0, "S": 20.0, "Se": 29.0, "Te": 27.0}, "method": "One cell of this glass, which learned potentials quenched from the melt and DFT then relaxed. One cell's values scatter about the glass's. The melts were cooled under a load, which was chosen to bring six trial glasses near their measured densities. So fast a quench leaves more disorder than a real glass has, and the composition may really crystallise or unmix. VASP then calculated the cells in r²SCAN+rVV10 at one k-point, without spin. A cell counts as relaxed if no force is over 0.15 eV/Å. A learned potential proposes how the ions follow a strain or a field, and directions in which it slides are pinned. That can leave one cell's modulus a fifth too high. The moduli are Voigt's averages, an upper bound. Neighbours are counted within 0.4 Å of the sum of their covalent radii but not across four-membered rings, and their means are over the atoms. The mean bond length averages each kind of bond's median. The formation energy is from the elements' crystals and molecules, whose runs had their own cutoff and k-meshes, with no correction. The electrons' responses are plain r²SCAN's. The spectrum is of independent electrons on a finer mesh, with the empty bands raised by HSE06's shift. Tauc's line is fitted where α is 100,000 to 400,000 per cm. The index is at 1550 nm, from that spectrum alone. The index leaves out the defects' absorption, below the Tauc gap or under 0.25 eV in r²SCAN. A nearly gapless cell's index can be a fifth from the others'.", "check_against_measurements": {"summary": "Against measurements on chalcogenide films and glasses, this method's mean error, and its root-mean-square error in a change, were: density 3% low and 4% (32 cases, and 1 with no value); Young's modulus 14% low and 20% (32 cases); index 7% high and 11% (18 cases); dielectric constant κ 4% high and 24% (8 cases, and 2 with no value); Tauc gap 22% low and 29% (27 cases). Over amorphous materials of all sorts, they were 1% high and 2% for 50 bond lengths, and 1% high and 13% for 53 coordination numbers. Between like materials the Tauc gap did no better than predicting no change. There were too few cases to judge dielectric constant κ. No formation energy or thermal conductivity was compared.", "properties": {"density": {"bar": "met", "least_change_taken_as_resolved": "10%"}, "Young's modulus": {"bar": "missed, with an error in a change of 20%, against a bar of 13% and 44% for predicting no change", "least_change_taken_as_resolved": "22%"}, "refractive index": {"bar": "missed, with an error in a change of 11%, against a bar of 3.5% and 22% for predicting no change", "least_change_taken_as_resolved": "13%"}, "mean bond length": {"bar": "missed, with an error in a change of 2.7% among films, against a bar of 2% and 22% for predicting no change", "least_change_taken_as_resolved": "4%"}, "mean coordination number": {"bar": "missed, with an error in a change of 13% (15% among films), against a bar of 10% and 69% for predicting no change", "least_change_taken_as_resolved": "17%"}}, "failed": {"Tauc gap, between like materials": "an error in a change of 29%, against a bar of 9% and 24% for predicting no change"}}, "atoms_in_the_cell": {"Ge": 24, "S": 20, "Se": 29, "Te": 27}, "density_g_per_cm3": 4.224, "youngs_modulus_gpa": 19.288, "mean_coordination": 2.54, "mean_bond_length_angstrom": 2.425, "formation_energy_ev_per_atom": -0.143, "static_dielectric_constant": 11.084, "refractive_index": 2.742, "tauc_gap_ev": 1.194, "bulk_modulus_gpa": 12.9, "shear_modulus_gpa": 7.71, "electronic_dielectric_constant": 7.245, "hse06_gap_between_levels_at_gamma_ev": 1.492, "failures": [], "structure_from_the_learned_potential": {"cubic_cell_side_angstrom": 14.597, "positions_angstrom": {"Ge": [[12.163, 8.108, 3.507], [3.702, 3.319, 3.962], [6.312, 3.582, 11.68], [1.725, 0.343, 3.567], [9.411, 6.569, 1.797], [1.217, 12.275, 6.006], [14.145, 6.244, 10.679], [2.77, 2.064, 0.615], [8.251, 3.092, 0.272], [6.732, 11.887, 5.759], [0.414, 0.245, 8.329], [13.089, 3.219, 8.902], [0.297, 9.158, 4.08], [5.174, 9.737, 14.05], [7.19, 5.575, 8.639], [6.381, 8.865, 7.227], [6.305, 6.35, 14.227], [0.736, 2.91, 5.887], [6.651, 4.846, 2.826], [8.754, 9.194, 4.18], [8.563, 0.184, 6.728], [9.776, 3.331, 7.426], [1.737, 9.165, 0.746], [14.422, 6.459, 13.566]], "S": [[4.671, 1.224, 14.422], [13.151, 10.05, 2.965], [1.489, 0.374, 1.364], [9.892, 2.111, 1.286], [0.015, 1.657, 4.203], [8.762, 5.237, 3.431], [12.571, 6.462, 12.262], [7.199, 10.875, 7.681], [8.013, 2.034, 7.836], [3.001, 3.862, 1.919], [1.759, 1.835, 7.529], [6.425, 3.083, 1.516], [10.602, 8.284, 5.076], [4.787, 11.559, 12.791], [14.321, 8.203, 0.367], [1.398, 12.74, 3.813], [1.303, 6.8, 11.937], [6.514, 14.035, 6.311], [5.631, 4.253, 4.682], [13.136, 1.025, 9.272]], "Se": [[7.294, 7.877, 9.153], [8.696, 5.506, 14.272], [2.449, 9.706, 10.323], [2.398, 9.005, 3.028], [13.951, 7.567, 8.732], [9.986, 13.348, 8.031], [10.91, 3.768, 9.548], [8.081, 4.811, 10.701], [11.746, 6.55, 1.733], [0.114, 4.435, 0.14], [10.846, 12.008, 1.638], [9.426, 0.675, 4.615], [1.321, 11.45, 0.38], [0.526, 10.008, 6.25], [4.607, 11.347, 4.978], [0.247, 4.042, 10.22], [7.746, 2.023, 12.821], [5.526, 6.686, 1.844], [6.891, 8.345, 13.089], [8.636, 11.564, 4.337], [6.915, 8.016, 5.055], [2.27, 4.597, 5.347], [3.853, 0.999, 4.381], [3.362, 8.172, 13.946], [4.873, 4.874, 13.072], [8.818, 5.421, 6.894], [14.005, 7.002, 4.47], [8.707, 8.831, 1.809], [13.918, 13.421, 6.819]], "Te": [[2.086, 13.536, 9.775], [12.507, 13.97, 1.447], [4.623, 2.477, 10.065], [10.788, 10.576, 12.411], [3.47, 12.62, 7.236], [14.296, 13.503, 11.942], [11.832, 14.092, 13.345], [14.423, 10.97, 12.877], [4.632, 10.958, 10.434], [12.037, 2.203, 12.666], [5.489, 10.504, 1.914], [1.533, 2.68, 13.069], [7.555, 13.285, 11.375], [3.84, 8.504, 6.92], [13.344, 4.384, 6.608], [7.365, 14.217, 1.831], [11.6, 8.511, 8.879], [3.303, 7.412, 9.35], [9.813, 14.471, 10.289], [11.242, 2.338, 5.476], [3.594, 0.489, 12.289], [12.076, 3.303, 0.546], [8.36, 10.68, 11.101], [4.932, 13.11, 1.208], [12.288, 10.873, 10.1], [8.863, 12.628, 0.163], [4.861, 4.626, 8.132]]}}, "structure_relaxed_by_dft": {"cubic_cell_side_angstrom": 14.724, "positions_angstrom": {"Ge": [[12.224, 8.173, 3.495], [3.711, 3.397, 3.997], [6.412, 3.672, 11.826], [1.789, 0.36, 3.612], [9.431, 6.678, 1.855], [1.283, 12.36, 6.008], [14.402, 6.233, 10.772], [2.792, 2.103, 0.66], [8.276, 3.227, 0.318], [6.763, 11.998, 5.815], [0.5, 0.218, 8.398], [13.233, 3.18, 8.98], [0.259, 9.238, 4.035], [5.179, 9.86, 14.193], [7.304, 5.633, 8.748], [6.432, 8.926, 7.304], [6.351, 6.49, 14.362], [0.772, 2.908, 5.959], [6.652, 4.95, 2.861], [8.791, 9.289, 4.223], [8.641, 0.2, 6.736], [9.862, 3.341, 7.488], [1.737, 9.218, 0.695], [14.646, 6.427, 13.676]], "S": [[4.717, 1.263, 14.623], [13.227, 10.099, 2.903], [1.493, 0.421, 1.409], [9.923, 2.252, 1.355], [0.059, 1.633, 4.285], [8.769, 5.336, 3.483], [12.813, 6.477, 12.336], [7.184, 10.973, 7.757], [8.095, 2.045, 7.884], [3.007, 3.928, 1.95], [1.814, 1.851, 7.607], [6.437, 3.185, 1.543], [10.667, 8.372, 5.077], [4.664, 11.67, 12.954], [14.471, 8.207, 0.309], [1.495, 12.871, 3.825], [1.453, 6.672, 12.072], [6.578, 14.159, 6.35], [5.613, 4.379, 4.729], [13.291, 0.973, 9.29]], "Se": [[7.392, 7.953, 9.229], [8.726, 5.634, 14.436], [2.398, 9.754, 10.294], [2.371, 9.165, 2.998], [14.208, 7.614, 8.86], [10.078, 13.503, 8.027], [11.035, 3.703, 9.613], [8.199, 4.841, 10.8], [11.771, 6.612, 1.73], [0.129, 4.437, 0.188], [10.835, 12.081, 1.544], [9.425, 0.798, 4.616], [1.24, 11.484, 0.337], [0.538, 10.098, 6.203], [4.626, 11.515, 4.999], [0.262, 3.984, 10.316], [7.829, 2.124, 13.009], [5.539, 6.785, 1.86], [6.931, 8.497, 13.224], [8.644, 11.665, 4.367], [6.959, 8.104, 5.126], [2.277, 4.626, 5.424], [3.922, 1.067, 4.385], [3.409, 8.246, 14.041], [4.961, 4.975, 13.179], [8.96, 5.477, 7.022], [14.066, 7.092, 4.497], [8.726, 8.941, 1.847], [14.14, 13.503, 6.882]], "Te": [[2.214, 13.701, 9.891], [12.564, 14.017, 1.458], [4.807, 2.454, 10.212], [10.715, 10.64, 12.466], [3.513, 12.668, 7.27], [14.647, 13.564, 12.015], [12.178, 14.167, 13.463], [14.533, 11.006, 12.926], [4.559, 11.025, 10.623], [12.097, 2.2, 12.811], [5.447, 10.594, 1.941], [1.569, 2.715, 13.21], [7.572, 13.467, 11.329], [3.925, 8.376, 6.976], [13.487, 4.363, 6.695], [7.38, 14.328, 1.872], [11.808, 8.418, 9.022], [3.4, 7.478, 9.497], [9.882, 14.575, 10.304], [11.31, 2.361, 5.531], [3.658, 0.548, 12.508], [12.093, 3.31, 0.551], [8.295, 10.808, 11.183], [4.941, 13.209, 1.248], [12.261, 10.873, 10.19], [8.932, 12.924, 0.088], [4.974, 4.649, 8.31]]}}, "run_times": ["melt and quench on a learned NEP in LAMMPS, and an anneal on PET-MAD-S 1.6, 6 runs (100 atoms): 1,181 to 1,398 s each on 4 vCPUs (AMD EPYC).", "r²SCAN+rVV10 relaxation in VASP, 6 runs (100 atoms): 699 to 1,874 s each on 16 vCPUs (AMD EPYC, Intel Xeon).", "r²SCAN response to a field in VASP, 3 runs (100 atoms): 1,752 to 4,318 s each on 16 vCPUs (AMD EPYC, Intel Xeon).", "r²SCAN+rVV10 force constants in VASP, 3 runs (100 atoms): 894 to 2,289 s each on 16 vCPUs (AMD EPYC).", "r²SCAN+rVV10 elastic constants in VASP, 6 runs (100 atoms): 812 to 1,559 s each on 16 vCPUs (AMD EPYC, Intel Xeon).", "HSE06 levels in VASP, 4 runs (100 atoms): 222 to 351 s each on 16 vCPUs (AMD EPYC, Intel Xeon).", "r²SCAN optical spectrum in VASP, 4 runs (100 atoms): 404 to 1,103 s each on 16 vCPUs (AMD EPYC, Intel Xeon).", "r²SCAN response to a field in VASP, with no result: 17,619 s on 16 vCPUs (AMD EPYC)."]}